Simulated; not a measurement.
{"material": "rutile TiO₂ with 3 Sc for Ti and 1 interstitial Sc in 16 formula units, in the lowest arrangement found, stress-free", "wanted": "its permittivity, soft modes and gap, as a capacitor's dielectric", "series": ["rutile TiO₂ with 3 M for Ti and 1 interstitial M in 16 formula units, in the lowest arrangement found, stress-free: M changes", "rutile TiO₂ with n times 3 Sc for Ti and 1 interstitial Sc, in the lowest arrangement found, stress-free: the share changes"], "method": "Plane-wave PAW DFT in VASP 6.6.1 (a patched build, r10), at 0 K and without spin, in a neutral periodic cell, Ti₁₃Sc₄O₃₂. It has a cutoff of 600 eV, mostly the GW potentials, a correction for Pulay stress, and 8 k-points, moved a quarter of a step off Γ. The learned potential PET-MAD relaxed all 147 distinct arrangements of the added and missing atoms. It then searched for distortions from 222 shaken starts, and PBEsol relaxed its lowest 6 minima and went on from the lowest. The arrangements had two searches, of which the second and longer favoured symmetric ones, and replaced the first only if PBEsol put it 3 meV per formula unit lower. As the cell repeats, its added Sc atoms form endless rows of sites under 4.7 Å apart. Each functional relaxed the atoms and the lattice itself, and went on downhill wherever a vibration at Γ was unstable, alone or with a strain, whose stiffness was taken from the learned potential. So only distortions with this cell's period were tried. Force constants are by central differences: along all 144 directions in PBEsol, and along the soft and polar ones (23 in r²SCAN+rVV10 and 25 in the LDA) in the others, with PBEsol's between the rest. Optical permittivities and Born charges are by perturbation theory, which VASP doesn't have for meta-GGAs. So each permittivity that is labelled r²SCAN+rVV10 has that functional's structure and forces, but PBEsol's optical part and Born charges on that structure. For fields of 1 MV/cm, the atoms are relaxed at fixed strain under the field's forces on their zero-field Born charges, with the symmetry that the field leaves. Gaps are on a finer mesh through Γ. A hybrid's is for the r²SCAN+rVV10 structure, as PBEsol's gap there plus the hybrid's change from it on a coarse mesh. The dielectric-dependent hybrid is PBE0 with its share of exact exchange set to 1 over PBEsol's mean optical permittivity there.", "definitions": "Permittivities are relative and at fixed strain, for one domain with classical ions at 0 K, and have no part from moving walls, hopping defects or carriers. a, b and c are the conventional axes of the ideal rutile structure, as this cell deforms them. Where it shears them, values along a, b and c are along the three perpendicular directions that lie nearest to them. A mean is a third of the trace. A numerical range is for every force constant being 0.1 eV/Å² stiffer or softer, and a permittivity is given as over a value where a direction that carries a dipole is too flat to resolve. The permittivity between two fields is the change in electric displacement over the change in field, each applied to the relaxed cell. An axis's soft mode is the lowest transverse vibration that gives at least a tenth of the ions' permittivity along it, or else the one that gives most. Where several give about a tenth, a slight change in the forces can change which that is. A negative frequency is an imaginary one. A polar distortion is one that allows a polarisation which the ions on their ideal sites wouldn't, and may be only a dopant's off-centring. Shifts are from the nearest ideal sites, less the anions' mean shift. Their polarisation has no part from the electrons, and includes that of the atoms that move around a dopant or vacancy, which isn't ferroelectricity. Space groups hold within 0.012 Å, and coordinations are Hoppe's effective ones. A cell's framework is the bonds of the cations on Ti's sites, up to 1.3 times each one's mean length. The cell counts as its phase while it keeps most of the ideal framework's bonds, gains few others, and keeps roughly its shape, so it may be tilted, distorted, or rebuilt around a dopant.", "known_errors": ["Against measurements, where the first method is judged by marks that were set beforehand. In these checks alone, a cell with any polar distortion counts as having a 1/ε of 0, since none of the measured crystals is ferroelectric.", "1/ε of rutile, anatase, SnO₂ and GeO₂ at room temperature, in r²SCAN+rVV10, PBEsol and the LDA: 7 values are off by a mean 27%, 31% and 21%, or with signs −23%, −31% and −19% (mark 20%). That misses.", "1/ε of rutile, titanates and BaZrO₃ under 50 K, in r²SCAN+rVV10, PBEsol and the LDA: 6 values are off by a mean 32%, 49% and 31%, or with signs −27%, −49% and −2.7% (mark 20%). That misses.", "1/ε between undoped oxides or their axes, in r²SCAN+rVV10, PBEsol and the LDA: 20 changes are off by 23%, 24% and 26% of their mean size (mark 50%); the sign is right in 20, 20 and 20 of 20 (mark 80%). That passes. Scored again afterwards, with each polar cell's own permittivity: 20 changes are off by 24%, 26% and 26% of their mean size; the sign is right in 20, 19 and 20 of 20.", "1/ε with doping or alloying, in rutile, perovskites and MgO, where Al in rutile has only a sign, in r²SCAN+rVV10, PBEsol and the LDA: 7 changes are off by 132%, 122% and 136% of their mean size (mark 50%); the sign is right in 8, 5 and 7 of 10 (mark 80%). That misses. Scored again afterwards, with each polar cell's own permittivity: 7 changes are off by 62%, 72% and 63% of their mean size; the sign is right in 8, 6 and 7 of 10.", "SrTiO₃'s permittivity between ±1 MV/cm at room temperature, from a fit that is probably extrapolated, and which of two directions in rutile a field lowers more, in r²SCAN+rVV10, PBEsol and the LDA: 1 value is off by 39%, 54% and 17%, or with signs 39%, 54% and 17% (mark 30%); the sign is right in 1, 1 and 1 of 1 (mark 100%). That misses.", "Undoped oxides' soft modes at room temperature, in r²SCAN+rVV10, PBEsol and the LDA: 11 values are off by a mean 17%, 27% and 15%, or with signs −14%, −27% and −9% (mark 15%). That misses.", "Undoped oxides' lattice constants at room temperature, in r²SCAN+rVV10, PBEsol and the LDA: 12 values are off by a mean 0.2%, 0.3% and 1.2%, or with signs −0.2%, −0.3% and −1.2% (mark 0.5%). That passes.", "Undoped oxides' optical permittivity, which for the first method is PBEsol's on its structure, in r²SCAN+rVV10, PBEsol and the LDA: 7 values are off by a mean 15%, 16% and 15%, or with signs 15%, 16% and 15% (mark 10%). That misses.", "Undoped oxides' gaps, mostly optical ones, in HSE06, the dielectric-dependent hybrid, r²SCAN+rVV10, PBEsol and the LDA: 18 values are off by a mean 8%, 6%, 29%, 42% and 40%, or with signs −2.6%, 3.0%, −29%, −42% and −40% (mark 10%); 11 changes are off by 38%, 20%, 38%, 48% and 43% of their mean size (mark 50%); the sign is right in 10, 11, 10, 9 and 10 of 11 (mark 80%). That passes.", "Undoped rutile TiO₂ is much too soft here. Its permittivity in r²SCAN+rVV10 is about 270 along a and 440 along c, against a measured 90 and 167 at room temperature, and 115 and 251 at 4 K (Samara and Peercy). So it probably turns polar too readily with strain or dopants. In PBEsol even the stress-free crystal distorts, by its vibration at (½, ½, ¼), which the real one doesn't.", "A ferroelectric cell's permittivity is that of one frozen domain. So a dopant or strain that makes it more polar can lower it here, and yet raise it at room temperature, by bringing the Curie point nearer. No such permittivity has a check against measurements.", "A finer k-mesh moved a soft mode's force constant by up to 0.1 eV/Å² in rutile, anatase and SrTiO₃, which is about 3% of a permittivity of 100, and 30% of one of 1,000. Equivalent axes can differ by as much. Four cases were repeated whole on finer meshes, which moved their gaps by under 1%.", "In the first 63 repeats in Quantum ESPRESSO, with other potentials, PBEsol's 1/ε differed by a median 3%. Soft crystals differed more: KTaO₃'s permittivity was about 330 here and 2,500 there, and BaO's 109 and 75.", "A doped cell is one arrangement, and not an average over them. So the arrangement, and the cell's shape, can decide the sign of a change, and of a trend with the share.", "The learned potential slightly favours polar forms. Of the first 135 cells that were searched again from another seed, two ended lower, by 1 and 4 meV per formula unit. "], "static_permittivity_along_a_b_c": {"r²SCAN+rVV10": [47.6, 47.2, 57.8], "PBEsol": [50.3, 49.7, 60.8], "LDA": [46.8, 46.8, 58.8]}, "mean_static_permittivity": {"r²SCAN+rVV10": 50.9, "PBEsol": 53.6, "LDA": 50.8}, "principal_static_permittivities": {"r²SCAN+rVV10": [31.7, 52.6, 68.3], "PBEsol": [32.1, 54.9, 73.8], "LDA": [32.2, 53.7, 66.5]}, "optical_permittivity_along_a_b_c": {"PBEsol on the r²SCAN+rVV10 structure": [5.93, 5.83, 6.97], "PBEsol": [5.85, 5.74, 6.89], "LDA": [6.04, 5.95, 7.08]}, "along c (the most polarisable axis in PBEsol)": {"static_permittivity's_numerical_range": {"r²SCAN+rVV10": [56.4, 59.3], "PBEsol": [59.1, 62.8], "LDA": [57.4, 60.3]}, "permittivity_between_fields_of_±1_MV_per_cm": {"r²SCAN+rVV10": 57.5, "PBEsol": 60.8, "LDA": 58.6}, "polarisation_gained_in_each_field_uC_per_cm2": {"r²SCAN+rVV10": [4.94, 5.06], "PBEsol": [5.26, 5.33], "LDA": [5.05, 5.15]}, "energy_stored_in_each_field_J_per_cm3": {"r²SCAN+rVV10": [2.46, 2.54], "PBEsol": [2.62, 2.67], "LDA": [2.53, 2.59]}}, "soft_mode_along_a_b_c_per_cm": {"r²SCAN+rVV10": [174, 122, 278], "PBEsol": [167, 167, 88], "LDA": [180, 180, 272]}, "its_share_of_the_ions'_permittivity": {"r²SCAN+rVV10": [0.19, 0.11, 0.18], "PBEsol": [0.15, 0.12, 0.14], "LDA": [0.19, 0.22, 0.12]}, "the_cell's_lowest_and_highest_optical_vibration_per_cm": {"PBEsol": [84, 836]}, "gap_eV": {"r²SCAN+rVV10": 2.77, "PBEsol": 2.43, "LDA": 2.35, "HSE06": 3.97, "dielectric-dependent hybrid": 3.86}, "dielectric-dependent_hybrid's_share_of_exact_exchange": 0.16, "space_group": {"r²SCAN+rVV10": "P1, whose arrangement is itself polar", "PBEsol": "P1, whose arrangement is itself polar", "LDA": "P1, whose arrangement is itself polar"}, "a_b_c_A": {"r²SCAN+rVV10": [4.694, 4.803, 2.977], "PBEsol": [4.711, 4.828, 2.963], "LDA": [4.643, 4.754, 2.948]}, "angles_deg": {"r²SCAN+rVV10": [90.0, 89.9, 92.7], "PBEsol": [90.0, 89.9, 93.2], "LDA": [90.0, 89.9, 92.4]}, "volume_per_formula_unit_A3": {"r²SCAN+rVV10": 33.52, "PBEsol": 33.64, "LDA": 32.51}, "mean_polar_shift_of_Ti_along_a_b_c_A": {"r²SCAN+rVV10": [-0.012, 0.007, 0.026], "PBEsol": [-0.012, 0.008, 0.025], "LDA": [-0.011, 0.008, 0.025]}, "polarisation_of_the_ions'_shifts_by_formal_charges_uC_per_cm2": {"r²SCAN+rVV10": 3.7, "PBEsol": 3.4, "LDA": 3.7}, "what_explains_them_in_r²SCAN+rVV10": {"by_element": {"Ti": {"mean_bond_A": 1.925, "shortest_bond_A": 1.763, "coordination": 5.2, "largest_shift_A": 0.49, "mean_PBEsol_born_charge_along_a_b_c_e": [5.19, 5.16, 6.57]}, "Sc": {"mean_bond_A": 2.078, "shortest_bond_A": 2.002, "coordination": 5.9, "largest_shift_A": 0.14, "mean_PBEsol_born_charge_along_a_b_c_e": [4.43, 4.27, 4.84]}, "O": {"largest_shift_A": 0.29, "mean_PBEsol_born_charge_along_a_b_c_e": [-2.66, -2.63, -3.28]}}, "framework's_bonds": {"ideal": 96, "lost": 4, "new": 0}, "valence_edge": {"over_the_mean_potential_at_the_oxygen_cores_eV": 122.46, "elements'_shares": {"O": 0.98}}, "conduction_edge": {"over_the_mean_potential_at_the_oxygen_cores_eV": 125.23, "elements'_shares": {"Ti": 0.86, "O": 0.09, "Sc": 0.05}}}, "changes": {"from": "rutile TiO₂, stress-free", "1000 over the mean static permittivity": {"r²SCAN+rVV10": 16.6, "PBEsol": 16.6, "LDA": 15.6, "methods_agree_on_the_sign": "yes"}, "the permittivity between fields of ±1 MV/cm along the most polarisable axis": {"r²SCAN+rVV10": -246.5, "PBEsol": -354.2, "LDA": -213.4, "methods_agree_on_the_sign": "yes"}, "the gap, in eV": {"r²SCAN+rVV10": 0.56, "PBEsol": 0.56, "LDA": 0.51, "HSE06": 0.57, "dielectric-dependent hybrid": 0.86, "methods_agree_on_the_sign": "yes"}}, "r²SCAN+rVV10_structure": {"cell_A": [[4.587, 4.69, 5.955], [4.578, 4.693, -5.951], [-4.807, 4.915, -5.958]], "fractional_positions": {"Ti": "0.1563 0.3600 0.0553; 0.0204 0.9457 0.0634; 0.4116 0.1004 0.0613; 0.9962 0.5474 0.4407; 0.4017 0.6126 0.5203; 0.2393 0.2466 0.5105; 0.5838 0.3956 0.4450; 0.5097 0.9843 0.5247; 0.8363 0.1460 0.4406; 0.2398 0.7716 0.9826; 0.8649 0.6226 0.9835; 0.7507 0.2449 0.9818; 0.7712 0.7347 0.5147", "Sc": "0.1321 0.8805 0.5078; 0.6149 0.8784 0.9918; 0.4900 0.5089 0.9802; 0.9969 0.2516 0.7489", "O": "0.0764 0.1203 0.4899; 0.1841 0.2964 0.6647; 0.4571 0.0288 0.6840; 0.0363 0.4762 0.2954; 0.0979 0.5990 0.9951; 0.2832 0.2184 0.3182; 0.1687 0.1393 0.0334; 0.3405 0.3429 0.0026; 0.5869 0.1149 0.9913; 0.0366 0.9823 0.8324; 0.2743 0.7454 0.8076; 0.1611 0.6511 0.4941; 0.3650 0.8408 0.5027; 0.5392 0.4710 0.7929; 0.2311 0.7607 0.2093; 0.4051 0.3966 0.5062; 0.5996 0.5932 0.4918; 0.8026 0.2140 0.8200; 0.4564 0.5363 0.1861; 0.6438 0.1547 0.4929; 0.8214 0.3600 0.4654; 0.7189 0.2693 0.1842; 0.9614 0.0263 0.1952; 0.7239 0.7720 0.6984; 0.9636 0.5189 0.6751; 0.5412 0.9674 0.3222; 0.3919 0.9141 0.0100; 0.7800 0.7364 0.3060; 0.6674 0.6413 0.0035; 0.8606 0.8329 0.0109; 0.9124 0.3963 0.0050; 0.8956 0.9009 0.5104"}}, "run_times": ["a search with the learned potential PET-MAD, 2 runs (49 atoms): 244 to 536 s each on 16 vCPUs (AMD EPYC, Intel Xeon).", "a search with the learned potential PET-MAD, 2 runs (49 atoms): 399 to 648 s each on 32 vCPUs (AMD EPYC).", "PBEsol relaxation in VASP, 14 runs (49 atoms): 377 to 864 s each on 32 vCPUs (AMD EPYC, Intel Xeon).", "PBEsol forces on displaced atoms in VASP, 36 runs (49 atoms): 1,448 to 5,259 s each on 32 vCPUs (AMD EPYC, Intel Xeon).", "r²SCAN+rVV10 relaxation in VASP, 4 runs (49 atoms): 1,049 to 2,287 s each on 32 vCPUs (AMD EPYC).", "PBEsol permittivity and Born charges by perturbation theory in VASP, 3 runs (49 atoms): 2,550 to 3,993 s each on 32 vCPUs (AMD EPYC, Intel Xeon).", "r²SCAN+rVV10 forces on displaced atoms in VASP, 25 runs (49 atoms): 1,148 to 3,457 s each on 32 vCPUs (AMD EPYC, Intel Xeon).", "r²SCAN+rVV10 relaxation under constant forces in VASP, 2 runs (49 atoms): 2,666 to 2,684 s each on 32 vCPUs (AMD EPYC).", "r²SCAN+rVV10 levels on a fine mesh in VASP (49 atoms): 1,438 s on 32 vCPUs (Intel Xeon).", "PBEsol relaxation under constant forces in VASP, 2 runs (49 atoms): 571 to 602 s each on 32 vCPUs (AMD EPYC, Intel Xeon).", "PBEsol levels on a fine mesh in VASP, 3 runs (49 atoms): 1,083 to 1,712 s each on 32 vCPUs (AMD EPYC, Intel Xeon).", "LDA relaxation in VASP, 2 runs (49 atoms): 435 to 1,117 s each on 32 vCPUs (AMD EPYC, Intel Xeon).", "LDA forces on displaced atoms in VASP, 12 runs (49 atoms): 308 to 7,558 s each on 32 vCPUs (AMD EPYC, Intel Xeon).", "LDA permittivity and Born charges by perturbation theory in VASP (49 atoms): 3,131 s on 32 vCPUs (AMD EPYC).", "LDA relaxation under constant forces in VASP, 2 runs (49 atoms): 649 to 705 s each on 32 vCPUs (AMD EPYC).", "LDA levels on a fine mesh in VASP (49 atoms): 906 s on 32 vCPUs (Intel Xeon).", "HSE06 single point in VASP, 2 runs (49 atoms): 1,960 to 2,263 s each on 32 vCPUs (AMD EPYC, Intel Xeon).", "dielectric-dependent hybrid single point in VASP (49 atoms): 2,518 s on 32 vCPUs (AMD EPYC).", "forces on displaced atoms in VASP, with no result as it passed its time limit: 9,004 s on 32 vCPUs (Intel Xeon)."]}